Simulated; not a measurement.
{"formula": "MgAs4", "space_group": "P4_12_12", "property": "point defect", "of": {"defect": "Sn on As's site", "site": ["As", "8b", 0.0692, 0.676, 0.7975]}, "method": {"name": "DD-RSH-CAM supercell at one k-point, with the atoms held where r²SCAN left them after a search in PBEsol, and corrected for its size", "program": "VASP 6.6.1, with our DFT code for the band gap and the permittivities, and pydefect 0.10.1 for the correction", "known_error": "Four deep acceptors' levels were 0.4 to 1.2 eV deeper than measured."}, "notes": ["Charges from +1 to −1 were calculated, in a supercell of 80 atoms whose images lie 10.9 Å apart. There, at one mean-value k-point, away from Γ, VASP relaxed nine defect structures with PBEsol, and then, with r²SCAN, the best at each charge that the defect held. A relaxation stops, often at its first step in the second functional, once it is predicted to gain under 4 meV more in the first or 8 meV in the second, and that gain is counted. One that runs out of steps may have up to 50 meV left. The size correction (after Kumagai and Oba) uses a static permittivity of 12.5 to 15.4 by axis. Of two sites it is on the one that is lowest at a charge of −1, by 0.77 eV in PBEsol. Its other charges were started only there, and on another site its levels may differ.", "Only the nearest neighbours are listed, so longer bonds may be left out.", "The remaining notes are on the crystal's structure and ground state.", "The gap in r²SCAN is typically 20 to 30% too narrow, by our tests."], "caution": "Some of these results are doubtful; see the notes after them.", "structure": {"cell": {"a": 5.435, "c": 15.895}, "sites": [["Mg", "4a", 0.1974, 0.1974, 0], ["As", "8b", 0.0205, 0.9007, 0.1251], ["As", "8b", 0.0692, 0.676, 0.7975]], "relaxed_in": "r²SCAN", "starting_structure": "a measured one from the Crystallography Open Database"}, "values": {"host_band_gap_eV": 1.47, "stable_charges": [0, -1], "further_charges_may_be_stable": true, "transition_levels": [{"charges": "0/-1", "above_valence_band_eV": 0.38, "below_conduction_band_eV": 1.08}]}, "ground_state": {"method": "r²SCAN", "program": "our DFT code", "energy_above_hull_meV_per_atom": 0, "magnetic_order": "none"}, "notes_on_the_results": {"notes": ["VASP then ran DD-RSH-CAM on three of the defect's structures and on the perfect cell, with the atoms held. Those are the states that were stable in r²SCAN or might become so, and the hybrid hasn't tested any other charge. The valence-band top is the perfect cell's highest level, moved by r²SCAN's step from its k-point to the true top, and the gap of 1.5 eV is DD-RSH-CAM's by our DFT code. DD-RSH-CAM's share of exact exchange falls from 100% at short range to 9% at long range, which is the inverse of the crystal's electronic permittivity, and is half way between at 0.4 Å.", "A carrier is widely spread in the hybrid. In so small a cell its exchange with itself and the size correction then make its level too deep, so that isn't settled.", "A charge of +1 isn't counted, since its last carriers are probably the band's own, which only so small a cell holds near the defect.", "As the Fermi level rises through the gap, the defect's charge seems to go from +1 to 0, then −1. (+1/0) isn't settled, and came out 0.01 eV above the valence-band top and 1.45 eV below the conduction-band bottom. (0/−1) lies 0.38 eV above the valence-band top and 1.08 eV below the conduction-band bottom.", "Counting from the valence-band top, the study from r²SCAN's energies, in HSE06's gap of 1.5 eV, has (0/−1) at 0.34 eV. That puts (0/−1) 1.14 eV below HSE06's conduction-band bottom.", "At a charge of −1, it has 3 As at 2.63 to 2.66 Å and 1 Mg at 2.94 Å, where As had 3 As at 2.42 to 2.47 Å and 1 Mg at 2.96 Å. At a charge of 0, with one unpaired electron and 37% of the atoms' spin on one Sn, it has 3 As at 2.61 to 2.64 Å and 1 Mg at 3.09 Å, where As had 3 As at 2.42 to 2.47 Å and 1 Mg at 2.96 Å. At a charge of +1, it has 3 As at 2.61 to 2.65 Å and 1 Mg at 3.13 Å, where As had 3 As at 2.42 to 2.47 Å and 1 Mg at 2.96 Å.", "At a charge of +1 a carrier has a wide orbital, which in so small a cell gains up to 0.13 eV too much by exchange with itself, so it may be bound that much less."]}, "run_times": {"this_property": ["Our DFT code, r²SCAN DFPT permittivity and Born charges with their ground state (20 atoms, 50 k-points, further k-points of its own for the field's response): 73 s on 16 vCPUs (AMD EPYC).", "Our DFT code, RPA@r²SCAN dielectric matrix at one q-point with its ground state (20 atoms, 2 k-points, 1,959 empty bands, 150 eV screening cutoff): 1.7 min on 16 vCPUs (Intel Xeon).", "Our DFT code, DD-RSH-CAM single point (20 atoms, 36 k-points): 3.8 min on 16 vCPUs (Intel Xeon).", "Our DFT code, DD-RSH-CAM's screened stand-in single point with band energies (20 atoms, 36 k-points, bands at 3 k-points): 10 min on 16 vCPUs (Intel Xeon).", "Our DFT code, r²SCAN single point (20 atoms, 18 k-points): 17 s on 4 vCPUs (Intel Xeon).", "Our DFT code, HSE06 single point with band energies (20 atoms, 36 k-points, bands at 3 k-points): 4.5 min on 16 vCPUs (Intel Xeon).", "Our DFT code, r²SCAN single point with band energies (20 atoms, 36 k-points, bands at 4 k-points): 36 s on 4 vCPUs (Intel Xeon).", "Our DFT code, r²SCAN DFPT Γ-point phonons, permittivity and Born charges with their ground state (20 atoms, 50 k-points, further k-points of its own for the field's response): 3.2 min on 16 vCPUs (AMD EPYC).", "pydefect, finite-size charge corrections, 11 runs: 2 to 3 s each on 4 vCPUs (AMD EPYC), summing to 23 s.", "Its runs, timed or not, include those on the perfect crystal, and the semilocal search for the defect's structures."]}}